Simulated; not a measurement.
{"formula": "BaMgIn2Ga", "space_group": "I-4m2", "property": "Bader charges", "method": {"name": "r²SCAN, with Bader's analysis of the density", "program": "our DFT code", "known_error": "In our tests on over 100 crystals, our DFT code's and VASP's mean charges of an element differed by 0.01 e in the median, and by about 0.3 e at most, in perchlorates, where our DFT code's match a calculation with all the electrons."}, "notes": ["A Bader charge is not an oxidation state: in a salt it's usually smaller, and in an alloy it also counts how the atoms share the space.", "Our own script averages the atoms' charges, and gives any maximum of the density on a bond between two like atoms of a non-metal or metalloid to those atoms.", "Electrons between the atoms, as in an electride, count as an atom's unless the density has a maximum there."], "values": {"mean_charges_e": {"Ba": 1.22, "Mg": 1.37, "In": -1.05, "Ga": -0.49}, "mean_basin_volumes_Å3": {"Ba": 29.3, "Mg": 9.2, "In": 36.5, "Ga": 27.5}}, "structure": {"cell": {"a": 4.745, "c": 12.355}, "sites": [["Ba", "2a", 0, 0, 0], ["Mg", "2c", 0, 0.5, 0.25], ["In", "4e", 0, 0, 0.3823], ["Ga", "2d", 0, 0.5, 0.75]], "relaxed_in": "r²SCAN", "starting_structure": "a calculated one from the Alexandria database"}, "ground_state": {"method": "r²SCAN", "program": "our DFT code", "energy_above_hull_meV_per_atom": 56, "magnetic_order": "none"}, "run_times": {"this_property": ["Our DFT code, r²SCAN single point with Bader charges (5 atoms, 800 k-points): 21 s on 4 vCPUs (AMD EPYC)."]}}